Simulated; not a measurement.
{"formula": "FeTi4S8", "space_group": "C2/m", "property": "shifts of the vibrations at Γ with pressure", "method": {"name": "harmonic modes at Γ, from force constants by displacements in r²SCAN, in cells with 2% less and more volume, with the shape and atoms relaxed, in the same magnetic order", "program": "The DFT code, with our own scripts for the modes and their slopes", "known_error": "In our only test on a metal, Sb, the slope was nearly twice the measured one, while in 14 insulators without moments, half of 62 measured slopes, all under 10 cm⁻¹ per GPa, were met within 0.4."}, "notes": ["A Grüneisen parameter is −d ln ν/d ln V, and a slope is that times the frequency over the bulk modulus, both at zero pressure and 0 K.", "In our tests, two codes' Grüneisen parameters differed by up to 0.15 for lines above 170 cm⁻¹, and mostly by up to 0.4 for those from 90 to 150, and none under 90 was compared. For a line near 90 cm⁻¹ that pressure softens fast, they were −5.9 and −4.4.", "In our tests on 20 non-magnetic metals in r²SCAN, 1.5 times the k-points along each axis changed the highest line's Grüneisen parameter by 3% or less in 18, and by 10 and 14% in the other two.", "The cell's angles change too, so the axes' changes needn't add up to the volume's.", "The k-points can move a metal's low modes far: in our tests a denser mesh raised one by half in one metal, and made a large imaginary one real in another.", "Wavevectors q are in the reciprocal axes of the conventional cell.", "The remaining notes are on the crystal's structure and ground state.", "Without a U, r²SCAN can turn an insulating sulfide or selenide with moments into a metal, as r²SCAN did GaV₄S₈ in our tests, though most such metals had no gap in HSE06 either.", "r²SCAN can give a metal moments that are too large, or that the real one lacks, and can choose the wrong order."], "caution": "Some of these results are doubtful; see the notes after them.", "structure": {"cell": {"a": 11.51, "b": 6.867, "c": 8.221, "beta": 133.82}, "sites": [["Fe", "2a", 0, 0, 0], ["Ti", "4h", 0, 0.2598, 0.5], ["Ti", "4i", 0.2551, 0, 0.0065], ["S", "4i", 0.0356, 0, 0.331], ["S", "4i", 0.459, 0, 0.6675], ["S", "8j", 0.2091, 0.2481, 0.1684]], "relaxed_in": "r²SCAN", "starting_structure": "a calculated one from the Materials Project"}, "values": {"highest_mode_slope_cm-1_per_GPa": 4.5, "highest_mode_gruneisen_parameter": 0.67, "least_gruneisen_parameter_of_modes_from_50_cm-1": null, "modes": [{"frequency_cm-1": 132, "symmetry": "Bu", "allowed_in": "infrared", "gruneisen_parameter": 3.9, "slope_cm-1_per_GPa": 8.6, "kinetic_energy_and_motion": "Fe 64%, Ti 23%"}, {"frequency_cm-1": 133, "symmetry": "Au", "allowed_in": "infrared", "gruneisen_parameter": 1.8, "slope_cm-1_per_GPa": 4.0, "kinetic_energy_and_motion": "Fe 58%, Ti 28%"}, {"frequency_cm-1": 135, "symmetry": "Bg", "allowed_in": "Raman", "gruneisen_parameter": -0.3, "slope_cm-1_per_GPa": -0.7, "kinetic_energy_and_motion": "Ti 68%, S 32%"}, {"frequency_cm-1": 138, "symmetry": "Ag", "allowed_in": "Raman", "gruneisen_parameter": 2.1, "slope_cm-1_per_GPa": 4.9, "kinetic_energy_and_motion": "Ti 69%, S 31%"}, {"frequency_cm-1": 142, "symmetry": "Bu", "allowed_in": "infrared", "gruneisen_parameter": 2.3, "slope_cm-1_per_GPa": 5.6, "kinetic_energy_and_motion": "Fe 79%"}, {"frequency_cm-1": 145, "symmetry": "Bg", "allowed_in": "Raman", "gruneisen_parameter": 0.8, "slope_cm-1_per_GPa": 2.1, "kinetic_energy_and_motion": "Ti 80%, S 20%"}, {"frequency_cm-1": 154, "symmetry": "Bu", "allowed_in": "infrared", "gruneisen_parameter": 1.8, "slope_cm-1_per_GPa": 4.6, "kinetic_energy_and_motion": "Ti 62%, Fe 21%, S 17%"}, {"frequency_cm-1": 157, "symmetry": "Ag", "allowed_in": "Raman", "gruneisen_parameter": 1.1, "slope_cm-1_per_GPa": 3.1, "kinetic_energy_and_motion": "Ti 82%, S 18%"}, {"frequency_cm-1": 162, "symmetry": "Au", "allowed_in": "infrared", "gruneisen_parameter": 1.9, "slope_cm-1_per_GPa": 5.3, "kinetic_energy_and_motion": "Ti 73%, Fe 23%"}, {"frequency_cm-1": 177, "symmetry": "Bg", "allowed_in": "Raman", "gruneisen_parameter": null, "slope_cm-1_per_GPa": null, "kinetic_energy_and_motion": "Ti 66%, S 34%"}, {"frequency_cm-1": 202, "symmetry": "Ag", "allowed_in": "Raman", "gruneisen_parameter": 0.88, "slope_cm-1_per_GPa": 3.0, "kinetic_energy_and_motion": "Ti 57%, S 43%"}, {"frequency_cm-1": 202, "symmetry": "Bu", "allowed_in": "infrared", "gruneisen_parameter": 1.02, "slope_cm-1_per_GPa": 3.5, "kinetic_energy_and_motion": "Ti 52%, S 45%"}, {"frequency_cm-1": 224, "symmetry": "Bg", "allowed_in": "Raman", "gruneisen_parameter": 1.51, "slope_cm-1_per_GPa": 5.7, "kinetic_energy_and_motion": "S 87%; stretches Ti–S"}, {"frequency_cm-1": 231, "symmetry": "Au", "allowed_in": "infrared", "gruneisen_parameter": 1.47, "slope_cm-1_per_GPa": 5.8, "kinetic_energy_and_motion": "S 61%, Ti 39%; stretches Ti–S"}, {"frequency_cm-1": 234, "symmetry": "Bu", "allowed_in": "infrared", "gruneisen_parameter": 1.83, "slope_cm-1_per_GPa": 7.2, "kinetic_energy_and_motion": "S 51%, Ti 47%; stretches Ti–S"}, {"frequency_cm-1": 238, "symmetry": "Bg", "allowed_in": "Raman", "gruneisen_parameter": 0.74, "slope_cm-1_per_GPa": 3.0, "kinetic_energy_and_motion": "S 92%"}, {"frequency_cm-1": 239, "symmetry": "Ag", "allowed_in": "Raman", "gruneisen_parameter": 1.02, "slope_cm-1_per_GPa": 4.1, "kinetic_energy_and_motion": "S 87%; stretches Ti–S"}, {"frequency_cm-1": 241, "symmetry": "Au", "allowed_in": "infrared", "gruneisen_parameter": 1.57, "slope_cm-1_per_GPa": 6.4, "kinetic_energy_and_motion": "S 85%; stretches Ti–S"}, {"frequency_cm-1": 252, "symmetry": "Ag", "allowed_in": "Raman", "gruneisen_parameter": 0.83, "slope_cm-1_per_GPa": 3.5, "kinetic_energy_and_motion": "S 91%"}, {"frequency_cm-1": 256, "symmetry": "Au", "allowed_in": "infrared", "gruneisen_parameter": 0.87, "slope_cm-1_per_GPa": 3.8, "kinetic_energy_and_motion": "S 88%"}, {"frequency_cm-1": 256, "symmetry": "Bg", "allowed_in": "Raman", "gruneisen_parameter": 1.28, "slope_cm-1_per_GPa": 5.5, "kinetic_energy_and_motion": "S 95%"}, {"frequency_cm-1": 264, "symmetry": "Bu", "allowed_in": "infrared", "gruneisen_parameter": 0.8, "slope_cm-1_per_GPa": 3.6, "kinetic_energy_and_motion": "S 90%"}, {"frequency_cm-1": 273, "symmetry": "Ag", "allowed_in": "Raman", "gruneisen_parameter": 1.3, "slope_cm-1_per_GPa": 6.0, "kinetic_energy_and_motion": "S 96%"}, {"frequency_cm-1": 278, "symmetry": "Au", "allowed_in": "infrared", "gruneisen_parameter": 1.05, "slope_cm-1_per_GPa": 4.9, "kinetic_energy_and_motion": "S 98%"}, {"frequency_cm-1": 279, "symmetry": "Bu", "allowed_in": "infrared", "gruneisen_parameter": 1.16, "slope_cm-1_per_GPa": 5.5, "kinetic_energy_and_motion": "S 94%"}, {"frequency_cm-1": 297, "symmetry": "Bg", "allowed_in": "Raman", "gruneisen_parameter": 1.0, "slope_cm-1_per_GPa": 5.0, "kinetic_energy_and_motion": "S 82%, Ti 18%; stretches Ti–S"}, {"frequency_cm-1": 301, "symmetry": "Bu", "allowed_in": "infrared", "gruneisen_parameter": 1.2, "slope_cm-1_per_GPa": 6.1, "kinetic_energy_and_motion": "S 92%; stretches Ti–S"}, {"frequency_cm-1": 306, "symmetry": "Ag", "allowed_in": "Raman", "gruneisen_parameter": 0.91, "slope_cm-1_per_GPa": 4.7, "kinetic_energy_and_motion": "S 83%, Ti 17%; stretches Ti–S"}, {"frequency_cm-1": 322, "symmetry": "Ag", "allowed_in": "Raman", "gruneisen_parameter": 0.63, "slope_cm-1_per_GPa": 3.4, "kinetic_energy_and_motion": "S 99%"}, {"frequency_cm-1": 325, "symmetry": "Bg", "allowed_in": "Raman", "gruneisen_parameter": 0.58, "slope_cm-1_per_GPa": 3.2, "kinetic_energy_and_motion": "S 57%, Ti 43%; stretches Ti–S"}, {"frequency_cm-1": 335, "symmetry": "Au", "allowed_in": "infrared", "gruneisen_parameter": 1.05, "slope_cm-1_per_GPa": 6.0, "kinetic_energy_and_motion": "S 99%"}, {"frequency_cm-1": 338, "symmetry": "Bu", "allowed_in": "infrared", "gruneisen_parameter": 0.87, "slope_cm-1_per_GPa": 5.0, "kinetic_energy_and_motion": "S 95%"}, {"frequency_cm-1": 349, "symmetry": "Ag", "allowed_in": "Raman", "gruneisen_parameter": 1.25, "slope_cm-1_per_GPa": 7.4, "kinetic_energy_and_motion": "S 92%"}, {"frequency_cm-1": 360, "symmetry": "Bu", "allowed_in": "infrared", "gruneisen_parameter": 0.87, "slope_cm-1_per_GPa": 5.3, "kinetic_energy_and_motion": "Ti 52%, S 48%; stretches Ti–S"}, {"frequency_cm-1": 366, "symmetry": "Ag", "allowed_in": "Raman", "gruneisen_parameter": 0.61, "slope_cm-1_per_GPa": 3.8, "kinetic_energy_and_motion": "S 61%, Ti 39%; stretches Ti–S"}, {"frequency_cm-1": 396, "symmetry": "Bu", "allowed_in": "infrared", "gruneisen_parameter": 0.67, "slope_cm-1_per_GPa": 4.5, "kinetic_energy_and_motion": "Ti 55%, S 45%; stretches Ti–S"}], "bulk_modulus_GPa": 59, "percent_change_of_axes_for_1_percent_of_volume": {"a": 0.5, "b": 0.25, "c": 0.37}}, "ground_state": {"method": "r²SCAN", "program": "dft", "energy_above_hull_meV_per_atom": 0, "magnetic_order": "ferromagnetic"}, "notes_on_the_results": {"notes": ["The line at 177 cm⁻¹ moves too unevenly on the two sides to have a single slope. Squeezing and stretching give Grüneisen parameters of −1.30 and 0.12. Any other figure for such a line is the mean of the two sides', and counts as no value.", "If it's really a metal, free electrons largely hide the infrared lines.", "Its harmonic spectrum, by frozen waves, has a mode of 421i cm⁻¹ at the zone-boundary point q = (1, 0, 0). Harmonic force constants are symmetric, but those from this crystal's frozen waves depart from that by up to 1.4 eV/Å², where under 0.01 is usual. So the waves' forces are unsound, perhaps because the electrons didn't keep one state as the atoms moved, and they don't show whether the crystal would distort. The same may have spoilt the numbers here. r²SCAN can invent an imaginary mode in a magnetic metal: in our test it gave a stable ferromagnet (hcp Co) a large one, in two programs. In those waves only one wavevector has an imaginary mode, as in that test, so it may well be invented, and the same error may be in the other modes.", "In two of the three cells, the first run for the vibrations ended in a higher state of the electrons than that cell's relaxation, and counts only in this record's times. It was repeated from electrons that have the relaxation's energy."]}, "run_times": {"this_property": ["r²SCAN relaxation in a fixed cell, 7 runs (13 atoms, 360 k-points, spin-polarised): from 46 s (3 steps) to 83 s (5 steps) on 16 vCPUs (AMD EPYC), summing to 7.6 min.", "r²SCAN finite-difference Γ-point phonons with their ground state, 3 runs (13 atoms, 360 k-points, spin-polarised): 28 to 37 min each on 16 vCPUs (AMD EPYC), summing to 93 min.", "r²SCAN finite-difference Γ-point phonons with their ground state, after 2 single points that found their start, 2 runs (13 atoms, 360 k-points, spin-polarised): 34 to 69 min each on 16 vCPUs (Intel Xeon).", "Together these used 54 vCPU-hours."]}}